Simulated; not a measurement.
{"formula": "Ba2SiSe2S2", "space_group": "P2_1/m", "property": "spin–orbit splittings at the band edges", "method": {"name": "r²SCAN with spin–orbit coupling", "program": "dft", "known_error": "In our tests on 11 semiconductors with no atom heavier than tellurium, r²SCAN's split-off energies were typically 5% under the measured ones (in Carrier and Wei, arXiv:cond-mat/0403409), while its gaps are usually too narrow, and its spin splittings have had only one test against measurement (Sakano et al., arXiv:1205.3005)."}, "notes": ["The bands, and so the gap, were made self-consistent with spin–orbit coupling, with no atom moved.", "The crystal has an inversion, which with time reversal keeps every level twofold, so no band's spins are split.", "Coordinates of k are in the reciprocal axes of the conventional cell.", "The remaining notes are on the crystal's structure and ground state.", "The gap in r²SCAN+rVV10 is typically 20 to 30% too narrow, by our tests."], "structure": {"cell": {"a": 6.559, "b": 6.989, "c": 9.113, "beta": 109.89}, "sites": [["Ba", "2e", 0.1688, 0.25, 0.4053], ["Ba", "2e", 0.296, 0.25, 0.9637], ["Si", "2e", 0.6958, 0.25, 0.7797], ["Se", "4f", 0.476, 0.5079, 0.7128], ["S", "2e", 0.8459, 0.25, 0.029], ["S", "2e", 0.9145, 0.25, 0.6542]], "relaxed_in": "r²SCAN+rVV10", "starting_structure": "a calculated one from the Open Quantum Materials Database"}, "values": {"r²SCAN_gap_without_the_coupling_eV": 2.93, "r²SCAN_gap_with_the_coupling_eV": 2.9, "valence_top_at": "Γ", "conduction_bottom_at": "near k = (0.17, 0, 0.17)", "valence_spin_splitting_meV": 0, "valence_spin_splitting_coefficient_α_eV_Å": 0, "conduction_spin_splitting_meV": 0, "conduction_spin_splitting_coefficient_α_eV_Å": 0}, "ground_state": {"method": "r²SCAN+rVV10", "program": "dft", "energy_above_hull_meV_per_atom": 37, "magnetic_order": "none"}, "notes_on_the_results": {"notes": ["Without the coupling, neither edge is a threefold level that lies clear of the other bands, so no split-off energy is given.", "The remaining notes are on the crystal's structure and ground state.", "The crystal lies 37 meV per atom above another structure of this formula, one from OQMD in space group P2_1/m too but with its atoms arranged differently."]}, "run_times": {"this_property": ["r²SCAN single point, 2 runs (14 atoms): 11 s (24 k-points) and 21 s (96 k-points) on 4 vCPUs (AMD EPYC).", "r²SCAN single point with band energies (14 atoms, 24 k-points, bands at 85 k-points): 11 s on 16 vCPUs (AMD EPYC).", "r²SCAN single point with band energies, 2 runs (14 atoms, 24 k-points): 15 s (bands at 10 k-points) and 21 s (bands at 32 k-points) on 4 vCPUs (AMD EPYC).", "r²SCAN+SOC single point with band energies (14 atoms, 24 k-points, with a search for the band edges over many further k-points): 23 s on 16 vCPUs (AMD EPYC).", "Together these used 14 vCPU-minutes."]}}